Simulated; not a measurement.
{"material": "amorphous SiO₂/largely crystalline HfO₂ with an oxide layer of Y, at 10.9×10¹⁴ cations/cm²", "family": "thinner and thicker dipole layers between amorphous silica and largely crystalline hafnia", "design": {"dopant": "Y", "codopant": null, "share": 50, "cations": 12}, "added_cations_1e14_per_cm2": {"Y": 10.88}, "method": "Learned potentials made this structure. NEP89 quenched the two films, and PET-MAD relaxed them, and then, with every mass set to 25 u, melted the middle of the stack at 5000 K, held it at 3200 K for 4.5 ps, cooled it to 1400 K in 9 ps and then to 100 K, and relaxed it. r²SCAN at 500 eV (PAW, Γ point, dipole correction) then relaxed it for up to 12 steps, towards 0.12 eV/Å. Atoms tagged 0 stayed where the potentials put them, and those tagged 2 moved as one body. The undoped stacks' and crystalline oxides' values were calculated beforehand in the DFT code, with the same PAW files. A threshold shift is the vacuum step of a blank, which is the same stack with a layer of HfO₂, less this stack's. The blank's layer has as many cations as this one. What HSE06 adds to the blank is taken from a blank with eight. No cell was tested for whether bonds still join the silica to the hafnia.", "check_against_measurements": "At this dose the method failed its check. With La, Al and Y, mean shifts from the blank were 0.37 V off, where predicting no shift gives 0.29, though the three came out in the measured order. From the stack with no layer, which wasn't the check's zero, they were 0.20 V off. The measured values were interpolated or scaled from other doses, and the other elements and quantities are unchecked at this one. Measured with Y alone, in other stacks: −0.14 V for 0.1 nm of its oxide, and −0.22 V for 0.7 nm (Zheng et al., IEEE Transactions on Electron Devices, 2022).", "limits": "There is no silicon channel, gate metal or fixed charge, and the layer was put at the interface by hand. The potentials have no explicit long-range electrostatics. PET-MAD's energies favour large dipoles more than r²SCAN's do, so it probably exaggerates differences between layers. The slab's free faces can set its gap. The melt's height is fixed by an assumed volume for each oxide, which the added thickness mostly repeats.", "note": "This is one small glass. Its step scatters from glass to glass by 0.6 to 1.2 V, depending on the layer, so only the mean of many is a prediction. A state's shares are as the DFT code divides it among the atoms, and another division would give other shares.", "zero_of_the_shifts": "The blank only adds HfO₂ to HfO₂, which should shift nothing, yet its vacuum step lies 0.41 ± 0.05 V from that of the stack with no layer, for an unknown cause. So the zero of these shifts is unsure by about that much, and those from the blank were mostly more negative than the measured ones.", "threshold_shift_of_all_cells_V": {"mean": -0.667, "standard_error": 0.079, "cells": 128, "mean_from_the_stack_with_no_layer": -0.257}, "r2SCAN": {"vacuum_step_hafnia_less_silica_eV": -1.208, "slab_gap_eV": 3.624, "highest_filled_state_shares": {"Si": 0.0, "O": 0.95, "Hf": 0.01, "Y": 0.04}, "lowest_empty_state_shares": {"Si": 0.0, "O": 0.39, "Hf": 0.61, "Y": 0.0}, "threshold_shift_V": -0.45, "largest_force_left_eV_per_angstrom": 0.073, "dopants": {"Y": {"effective_coordination_number": 5.32, "oxygen_bond_angstrom": 2.266, "share_of_its_oxygens_on_Si": 0.29, "share_of_its_oxygens_on_Hf": 0.51}}, "Si_O_Si_bridges": 44, "oxygens_on_one_Si": 8, "O_O_bonds": 0}, "structure_from_the_learned_potentials": {"cell_angstrom": [10.5, 10.5, 31.0], "elements": "Si O Si Si Si O O O O Si O O Si O O O O O Si O O Si O O Si Si O Si O Si O O O O Si O O Si O Si O O O Si Si O Si Si Si O Si O O O Si O O O O O O O O Si O O O O O Si O O Hf O Hf O O O O O O Hf O O O Hf Hf O Hf O O Hf Hf Hf O O Hf O Hf O O Hf Hf Hf O Hf O O O Hf O O Hf Hf Hf O O O O O O Hf O O Hf O O O O O O O O O O Hf O O Hf Hf O O O O O O O O Y O Y Y O Y Y O O O Y O O Y O Y Y O Y O O Y O O Y O", "tags": "000010011100010000011100110110011101101110000110110000111001101111001000221212122212212122222111211121122122221122122121122111222221111112111111111111111111111111111111111111", "positions_angstrom": [[8.664, 9.329, 6.448], [10.185, 8.838, 6.387], [7.684, 6.596, 6.301], [7.259, 2.282, 8.727], [8.079, 8.569, 11.847], [2.057, 10.131, 6.369], [5.978, 1.662, 7.934], [4.042, 5.671, 14.75], [4.226, 7.358, 12.137], [2.795, 2.377, 9.3], [9.453, 3.037, 5.455], [3.985, 9.291, 7.845], [4.941, 5.082, 6.475], [9.846, 9.793, 9.786], [10.035, 4.465, 7.704], [1.264, 8.725, 8.433], [8.048, 9.364, 7.968], [1.68, 3.224, 8.501], [7.469, 8.053, 8.768], [4.225, 3.8, 16.4], [3.553, 7.319, 9.624], [3.688, 4.083, 14.845], [6.226, 5.941, 5.958], [8.746, 0.332, 5.838], [5.264, 4.346, 9.382], [3.874, 6.359, 10.895], [8.416, 2.32, 7.612], [9.028, 0.462, 10.6], [4.164, 3.184, 9.518], [5.539, 1.998, 6.388], [4.389, 0.881, 6.117], [0.449, 5.591, 12.721], [0.723, 7.531, 10.748], [7.894, 1.344, 9.868], [3.386, 0.126, 7.159], [2.28, 1.989, 10.766], [0.361, 5.0, 10.099], [2.026, 5.938, 6.322], [9.218, 8.018, 12.78], [5.098, 8.774, 12.06], [6.752, 3.696, 9.344], [6.88, 1.986, 5.465], [7.811, 8.13, 5.7], [4.512, 8.522, 9.146], [0.859, 4.606, 8.618], [10.207, 1.419, 11.171], [1.25, 0.999, 11.523], [1.22, 8.806, 6.812], [0.94, 5.988, 11.241], [5.104, 5.356, 10.639], [9.922, 4.499, 6.075], [8.8, 5.603, 5.679], [1.813, 5.718, 7.923], [5.887, 7.891, 8.627], [0.729, 5.221, 14.312], [1.462, 1.202, 13.094], [8.218, 10.204, 11.761], [4.932, 5.23, 8.078], [3.539, 5.602, 5.856], [1.593, 9.982, 10.941], [2.32, 1.502, 15.794], [0.9, 5.006, 5.558], [4.873, 9.351, 10.543], [0.744, 8.969, 9.96], [7.933, 7.981, 10.309], [6.589, 8.355, 12.484], [4.967, 3.49, 6.164], [1.839, 7.519, 6.069], [2.532, 5.613, 11.307], [8.409, 1.913, 6.041], [7.998, 6.759, 7.916], [3.024, 1.074, 8.402], [6.214, 5.227, 24.02], [7.326, 3.477, 23.729], [4.65, 7.118, 21.398], [10.047, 10.475, 23.532], [8.758, 8.754, 21.493], [7.657, 1.728, 25.543], [5.82, 3.336, 19.84], [4.848, 1.724, 25.495], [10.046, 3.47, 23.527], [3.55, 10.474, 25.118], [0.608, 5.183, 21.772], [2.078, 10.474, 23.726], [7.328, 10.479, 23.73], [8.022, 6.818, 17.399], [0.962, 1.724, 24.008], [5.633, 5.206, 21.775], [0.964, 8.724, 24.011], [2.406, 8.725, 25.541], [2.405, 1.727, 25.534], [8.802, 3.474, 25.116], [0.964, 5.223, 24.01], [9.798, 3.485, 21.39], [4.828, 0.341, 16.063], [8.251, 9.954, 15.305], [6.215, 8.728, 24.018], [8.28, 6.86, 19.662], [9.673, 6.932, 21.37], [8.426, 3.512, 19.769], [4.798, 10.477, 23.535], [1.976, 1.834, 20.072], [7.063, 5.191, 20.038], [8.801, 10.477, 25.118], [7.659, 5.226, 25.545], [1.868, 8.519, 20.192], [10.1, 1.725, 25.488], [4.848, 5.226, 25.494], [2.076, 6.974, 23.727], [6.212, 1.728, 24.019], [5.882, 0.182, 19.808], [3.052, 3.77, 20.346], [3.551, 6.974, 25.119], [3.548, 3.474, 25.118], [9.897, 10.49, 21.37], [10.045, 6.973, 23.528], [4.848, 8.724, 25.491], [5.686, 6.876, 19.737], [2.405, 5.224, 25.54], [7.014, 5.056, 17.984], [0.698, 8.662, 21.918], [8.804, 6.975, 25.119], [7.658, 8.731, 25.545], [0.724, 1.803, 21.864], [4.649, 3.317, 21.438], [3.126, 1.214, 18.572], [4.797, 6.975, 23.535], [10.1, 5.223, 25.484], [4.797, 3.475, 23.536], [2.077, 3.476, 23.723], [10.1, 8.72, 25.487], [6.02, 1.752, 21.892], [9.314, 7.318, 16.038], [2.877, 6.578, 20.752], [3.583, 8.982, 21.106], [1.706, 5.191, 19.782], [8.512, 5.216, 21.602], [7.326, 6.978, 23.735], [4.794, 0.022, 21.458], [7.311, 1.724, 19.996], [7.428, 8.806, 17.745], [2.312, 8.424, 18.324], [8.71, 1.716, 21.574], [5.954, 8.737, 21.887], [2.385, 5.627, 18.002], [9.902, 1.951, 16.708], [0.994, 10.466, 20.027], [9.746, 5.534, 17.806], [10.056, 8.763, 14.678], [0.26, 9.406, 16.873], [8.856, 3.627, 17.553], [0.75, 7.044, 17.255], [0.585, 3.359, 19.704], [0.578, 2.298, 14.952], [6.235, 9.087, 15.751], [8.658, 0.121, 19.638], [1.885, 9.387, 14.676], [4.022, 8.104, 16.125], [2.451, 10.006, 16.815], [2.008, 4.132, 14.527], [0.484, 7.006, 19.778], [8.951, 0.07, 17.292], [7.221, 1.843, 17.93], [4.596, 6.069, 16.92], [3.12, 7.699, 14.253], [6.454, 6.919, 16.153], [4.896, 1.97, 17.463], [4.244, 2.929, 13.894], [3.47, 1.537, 21.438], [3.521, 0.917, 14.128], [1.196, 6.637, 14.98], [10.068, 4.314, 14.936], [7.212, 8.808, 19.923], [4.497, 9.554, 13.318]]}, "structure_after_r2SCAN": {"cell_angstrom": [10.5, 10.5, 31.0], "elements": "Si O Si Si Si O O O O Si O O Si O O O O O Si O O Si O O Si Si O Si O Si O O O O Si O O Si O Si O O O Si Si O Si Si Si O Si O O O Si O O O O O O O O Si O O O O O Si O O Hf O Hf O O O O O O Hf O O O Hf Hf O Hf O O Hf Hf Hf O O Hf O Hf O O Hf Hf Hf O Hf O O O Hf O O Hf Hf Hf O O O O O O Hf O O Hf O O O O O O O O O O Hf O O Hf Hf O O O O O O O O Y O Y Y O Y Y O O O Y O O Y O Y Y O Y O O Y O O Y O", "tags": "000010011100010000011100110110011101101110000110110000111001101111001000221212122212212122222111211121122122221122122121122111222221111112111111111111111111111111111111111111", "positions_angstrom": [[8.664, 9.329, 6.448], [10.185, 8.838, 6.387], [7.684, 6.596, 6.301], [7.259, 2.282, 8.727], [8.024, 8.576, 11.836], [2.057, 10.131, 6.369], [5.978, 1.662, 7.934], [3.739, 5.763, 14.647], [4.173, 7.406, 12.127], [2.8, 2.38, 9.296], [9.453, 3.037, 5.455], [3.985, 9.291, 7.845], [4.941, 5.082, 6.475], [9.81, 9.782, 9.733], [10.035, 4.465, 7.704], [1.264, 8.725, 8.433], [8.048, 9.364, 7.968], [1.68, 3.224, 8.501], [7.469, 8.053, 8.768], [3.877, 3.942, 16.347], [3.542, 7.324, 9.616], [3.397, 4.184, 14.779], [6.226, 5.941, 5.958], [8.746, 0.332, 5.838], [5.257, 4.355, 9.392], [3.827, 6.38, 10.906], [8.416, 2.32, 7.612], [9.001, 0.454, 10.542], [4.167, 3.182, 9.513], [5.539, 1.998, 6.388], [4.389, 0.881, 6.117], [0.279, 5.589, 12.639], [0.68, 7.556, 10.731], [7.808, 1.287, 9.854], [3.386, 0.126, 7.159], [2.285, 1.997, 10.767], [0.338, 5.009, 10.075], [2.026, 5.938, 6.322], [9.125, 7.935, 12.738], [5.018, 8.829, 12.053], [6.748, 3.698, 9.347], [6.88, 1.986, 5.465], [7.811, 8.13, 5.7], [4.512, 8.522, 9.146], [0.859, 4.606, 8.618], [10.167, 1.485, 10.982], [1.167, 1.057, 11.46], [1.22, 8.806, 6.812], [0.87, 6.011, 11.219], [5.051, 5.364, 10.648], [9.922, 4.499, 6.075], [8.8, 5.603, 5.679], [1.813, 5.718, 7.923], [5.887, 7.891, 8.627], [0.467, 5.281, 14.243], [1.246, 1.291, 13.034], [8.28, 10.202, 11.768], [4.932, 5.23, 8.078], [3.539, 5.602, 5.856], [1.527, 10.022, 10.926], [2.106, 1.608, 15.715], [0.9, 5.006, 5.558], [4.829, 9.39, 10.525], [0.712, 8.985, 9.942], [7.894, 7.99, 10.308], [6.52, 8.456, 12.467], [4.967, 3.49, 6.164], [1.839, 7.519, 6.069], [2.468, 5.671, 11.339], [8.409, 1.913, 6.041], [7.998, 6.759, 7.916], [3.024, 1.074, 8.402], [5.641, 5.274, 23.76], [6.753, 3.524, 23.47], [4.114, 7.161, 21.127], [9.474, 10.521, 23.272], [8.206, 8.798, 21.24], [7.083, 1.775, 25.284], [5.265, 3.358, 19.543], [4.274, 1.771, 25.236], [9.473, 3.517, 23.268], [2.977, 10.521, 24.859], [0.053, 5.234, 21.526], [1.505, 10.52, 23.467], [6.754, 10.526, 23.47], [7.621, 6.894, 17.155], [0.389, 1.771, 23.749], [5.104, 5.249, 21.496], [0.391, 8.771, 23.752], [1.833, 8.772, 25.282], [1.832, 1.774, 25.275], [8.229, 3.521, 24.857], [0.391, 5.27, 23.75], [9.256, 3.535, 21.136], [4.51, 0.402, 15.931], [7.959, 10.059, 15.11], [5.642, 8.775, 23.758], [7.74, 6.91, 19.424], [9.128, 6.982, 21.117], [7.886, 3.579, 19.525], [4.225, 10.524, 23.276], [1.445, 1.872, 19.848], [6.54, 5.236, 19.773], [8.228, 10.523, 24.859], [7.085, 5.272, 25.286], [1.342, 8.566, 19.978], [9.527, 1.772, 25.228], [4.275, 5.273, 25.235], [1.503, 7.021, 23.468], [5.639, 1.774, 23.759], [5.353, 0.244, 19.535], [2.502, 3.802, 20.135], [2.977, 7.02, 24.86], [2.975, 3.521, 24.859], [9.359, 10.531, 21.122], [9.472, 7.02, 23.268], [4.275, 8.771, 25.232], [5.1, 6.905, 19.417], [1.832, 5.271, 25.281], [6.52, 5.143, 17.728], [0.136, 8.714, 21.672], [8.231, 7.022, 24.86], [7.085, 8.778, 25.286], [0.176, 1.845, 21.612], [4.119, 3.354, 21.174], [2.653, 1.226, 18.415], [4.224, 7.022, 23.275], [9.527, 5.269, 25.225], [4.224, 3.521, 23.277], [1.504, 3.523, 23.464], [9.527, 8.766, 25.228], [5.482, 1.799, 21.632], [8.97, 7.449, 15.876], [2.324, 6.623, 20.566], [3.057, 9.024, 20.868], [1.179, 5.224, 19.566], [7.962, 5.269, 21.354], [6.753, 7.025, 23.476], [4.259, 0.069, 21.19], [6.802, 1.774, 19.742], [7.047, 8.878, 17.506], [1.902, 8.435, 18.152], [8.168, 1.771, 21.328], [5.42, 8.78, 21.613], [1.916, 5.655, 17.827], [9.549, 2.017, 16.572], [0.457, 10.503, 19.787], [9.283, 5.577, 17.605], [9.813, 8.915, 14.566], [-0.062, 9.516, 16.702], [8.405, 3.677, 17.3], [0.342, 7.099, 17.09], [0.044, 3.398, 19.459], [0.331, 2.365, 14.904], [5.918, 9.197, 15.502], [8.138, 0.165, 19.413], [1.641, 9.484, 14.53], [3.684, 8.205, 16.032], [2.175, 10.025, 16.68], [1.73, 4.192, 14.475], [-0.042, 7.066, 19.532], [8.591, 0.135, 17.116], [6.796, 1.902, 17.692], [4.277, 6.173, 16.86], [2.851, 7.766, 14.155], [6.09, 7.022, 15.898], [4.435, 2.052, 17.326], [3.996, 3.03, 13.856], [2.934, 1.575, 21.211], [3.313, 1.005, 14.045], [0.915, 6.714, 14.88], [9.791, 4.381, 14.848], [6.683, 8.871, 19.655], [4.401, 9.621, 13.299]]}, "run_times": ["melt and quench of 2 cells with the learned potential PET-MAD, 64 runs (174 atoms): 2,222 to 5,512 s each on 4 vCPUs (AMD EPYC, Intel Xeon).", "r²SCAN relaxation, 128 runs (174 atoms): 111 to 937 s each on 16 vCPUs (AMD EPYC, Intel Xeon).", "HSE06 single point, 4 runs (174 atoms): 446 to 554 s each on 16 vCPUs (AMD EPYC)."]}